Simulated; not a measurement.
{"formula": "YCu2GeSi", "space_group": "I4mm", "property": "electric field gradients and quadrupole couplings", "method": {"name": "r²SCAN", "program": "dft", "known_error": "In our tests on 74 crystals, 83 quadrupole couplings of various elements lay typically 10% from the measured ones, and within 25% four times in five, though small ones can be far off."}, "notes": ["The gradients are for atoms at rest. Vzz is the tensor's principal value of largest size. A coupling is the size of eQVzz/h, for the isotope's tabulated quadrupole moment Q (Stone, IAEA, INDC(NDS)-0833, 2021)."], "caution": "Some of these results are doubtful; see the notes after them.", "structure": {"cell": {"a": 3.999, "c": 10.079}, "sites": [["Y", "2a", 0, 0, 0], ["Cu", "4b", 0, 0.5, 0.2437], ["Ge", "2a", 0, 0, 0.382], ["Si", "2a", 0, 0, 0.6199]], "relaxed_in": "r²SCAN", "starting_structure": "a calculated one from the Open Quantum Materials Database"}, "values": {"sites": {"Y": {"Vzz_1e21_V_per_m2": 1.43, "asymmetry": 0.0}, "Cu": {"Vzz_1e21_V_per_m2": -1.08, "asymmetry": 0.06, "Vzz_axis": "along c", "isotope": "63Cu", "quadrupole_coupling_size_MHz": 5.73, "highest_NQR_line_MHz": 2.87}, "Ge": {"Vzz_1e21_V_per_m2": 3.39, "asymmetry": 0.0, "isotope": "73Ge", "quadrupole_coupling_size_MHz": 16.1, "highest_NQR_line_MHz": 2.68}, "Si": {"Vzz_1e21_V_per_m2": 2.04, "asymmetry": 0.0}}}, "ground_state": {"method": "r²SCAN", "program": "dft", "energy_above_hull_meV_per_atom": 0, "magnetic_order": "none"}, "notes_on_the_results": {"notes": ["By Löwdin's projections, Cu's d orbitals hold 9.70 electrons, and dxy + dx²−y² − (dxz + dyz)/2 − dz² is +0.02, with z along the axis of Vzz. These counts move charge from anions to cations, so they compare only between sites with like neighbours, and to about 0.03 electron. A positive imbalance makes Vzz more positive, but uneven p orbitals, which aren't counted, often outweigh it.", "At Y, Ge and Si, a coarser mesh of k-points may change the gradient by up to a quarter, or by 0.04 × 10²¹ V/m² where it is small."]}, "run_times": {"this_property": ["r²SCAN single point with electric field gradients, 2 runs (5 atoms): 31 s (2,304 k-points) and 58 s (5,400 k-points) on 4 vCPUs (AMD EPYC).", "r²SCAN single point (5 atoms, 1,125 k-points): 25 s on 4 vCPUs (AMD EPYC).", "Together these used 7.6 vCPU-minutes."]}}